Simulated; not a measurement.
{"formula": "Hf2Zr7Rh2", "space_group": "C2/m", "property": "relaxed structure and formation energy", "method": {"name": "r²SCAN", "program": "dft", "known_error": "On alloys and other crystals with few anions or none in our tests, it missed measured formation enthalpies by 0.05 eV per atom and volumes by 1.5% on average. Its competing phases and elements may have used any of our builds. Put on one zero, their energies agreed within 0.13 meV per atom in nine of ten, but about one magnetic run in fifty ended in another state."}, "notes": ["The values with spin–orbit coupling rest on a further run, with no atom moved and the spins started along c. All the others leave it out.", "The hull is built from a list of measured and predicted phases of these elements, in the same method. Most of those were relaxed by a learned potential and then loosely by DFT, which in a few left the potential's cell as it was.", "In our tests the cohesive energies of 22 transition metals missed by 0.4 eV per atom on average, and a compound carries its elements' errors in proportion.", "The states at the Fermi level are averaged over about 0.1 eV.", "A label such as Zr1 counts that element's sites, in the structure's order.", "The formation energy is relative to hcp Hf, ω-Zr (lower in r²SCAN than its usual form) and fcc Rh.", "Our list of phases has no other structure of this formula, so none was compared."], "caution": "Some of these results are doubtful; see the notes after them.", "structure": {"cell": {"a": 5.6, "b": 8.735, "c": 10.044, "beta": 105.35}, "sites": [["Hf", "4g", 0, 0.2845, 0], ["Zr", "2c", 0, 0, 0.5], ["Zr", "4i", 0.139, 0, 0.7928], ["Zr", "8j", 0.0799, 0.3296, 0.6672], ["Rh", "4i", 0.2444, 0, 0.083]], "relaxed_in": "r²SCAN", "before_relaxation": {"source": "a calculated one from the Alexandria database", "space_group": "C2/m", "cell": {"a": 5.624, "b": 8.717, "c": 10.106, "beta": 105.62}, "sites": [["Hf", "4g", 0, 0.2853, 0], ["Zr", "2c", 0, 0, 0.5], ["Zr", "4i", 0.1441, 0, 0.7912], ["Zr", "8j", 0.0839, 0.3292, 0.6661], ["Rh", "4i", 0.2442, 0, 0.0842]]}}, "values": {"formation_energy_eV_per_atom": -0.23, "energy_above_hull_meV_per_atom": 116, "cohesive_energy_eV_per_atom": 6.0, "band_gap_eV": 0.0, "states_at_fermi_level_per_eV_per_atom": 1.2, "unenhanced_sommerfeld_coefficient_mJ_per_K2_per_mol_of_atoms": 2.84, "density_g_per_cm3": 8.42, "volume_Å3_per_atom": 21.53, "magnetic_order": "ferromagnetic", "kind_of_order_is_decided_in_this_method": false, "net_moment_μB_per_formula_unit": 0.06, "formation_energy_with_spin_orbit_eV_per_atom": -0.232, "band_gap_with_spin_orbit_eV": 0.0, "states_at_fermi_level_with_spin_orbit_per_eV_per_atom": 1.2, "dimensions_of_bonding": 3, "is_polar": false, "nearest_neighbours_Å": {"Hf–Rh": 2.63, "Zr–Rh": 2.75, "Zr–Zr": 2.84}, "neighbours": {"Hf": "4 Rh (2 at 2.63 and 2 at 2.85 Å), 2 Hf at 2.86 Å and 8 Zr at 3.12 to 3.68 Å", "Zr1": "14 Zr (2 at 2.84, 4 at 3.30 and 8 at 3.56 Å, the nearest two 180° apart)", "Zr2": "3 Rh (1 at 2.75, 1 at 2.82 and 1 at 3.35 Å), 7 Zr at 2.84 to 3.40 Å and 4 Hf (2 at 3.12 and 2 at 3.46 Å)", "Zr3": "1 Rh at 2.86 Å, 10 Zr at 2.98 to 3.56 Å and 2 Hf at 3.51 and 3.68 Å", "Rh": "4 Hf (2 at 2.63 and 2 at 2.85 Å), 5 Zr (4 at 2.75 to 2.86 and 1 at 3.35 Å) and 1 Rh at 2.80 Å"}, "lowest_mixture_of_other_formulas": [{"formula": "HfZrRh2", "space_group": "Cmcm", "share_of_atoms": 0.364, "formation_energy_eV_per_atom": -0.929, "structure_is_from": "OQMD"}, {"formula": "Zr", "share_of_atoms": 0.364}, {"formula": "HfZr2", "space_group": "P6/mmm", "share_of_atoms": 0.273, "formation_energy_eV_per_atom": -0.03, "structure_is_from": "OQMD"}], "energy_above_that_mixture_meV_per_atom": 116}, "notes_on_the_results": {"notes": ["DFT reaches this structure both by itself and after a learned potential has taken the relaxation's first steps. No distortion of lower symmetry was looked for, except any that an order of spins or orbitals brings, so the crystal may be unstable against one.", "The magnetic order is undecided, since the lowest states are too close to rank with confidence. DFT often gives a metal weak moments that the real one lacks, so this one's may not be real."]}, "run_times": {"relaxation_and_ground_state": ["The learned potential PET-MAD, first guess at the structure, which DFT may not use (11 atoms): 20 s on 4 vCPUs (AMD EPYC).", "r²SCAN single point, 3 runs (11 atoms): from 28 s (144 k-points, light settings) to 69 s (45 k-points, spin-polarised) on 4 vCPUs (Intel Xeon), summing to 2.8 min.", "r²SCAN single point, 12 runs (11 atoms): from 8 s (144 k-points, spin-polarised, light settings) to 78 s (384 k-points, spin-polarised) on 16 vCPUs, summing to 6.5 min.", "r²SCAN relaxation, 4 runs (11 atoms, spin-polarised): from 19 s (63 k-points, 6 steps) to 75 s (168 k-points, 11 steps) on 16 vCPUs, summing to 3.8 min.", "r²SCAN single point with band energies (11 atoms, 384 k-points, bands at 306 k-points, spin-polarised): 2.3 min on 16 vCPUs (Intel Xeon).", "r²SCAN single point with density of states (11 atoms, 108 k-points, 864-point k-mesh for the density of states, spin-polarised): 29 s on 16 vCPUs (Intel Xeon).", "r²SCAN+SOC single point with density of states (11 atoms, 108 k-points, 864-point k-mesh for the density of states): 4.0 min on 16 vCPUs (Intel Xeon).", "Together these used 4.8 vCPU-hours."]}}